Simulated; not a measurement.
{"formula": "Ni2B", "space_group": "Pnma", "property": "orbital make-up of the electronic states", "method": {"name": "r²SCAN, with Löwdin's projections of the states", "program": "our DFT code", "known_error": "In our tests on 61 crystals, our DFT code and VASP agreed within 0.05 eV on a centre and 1 point on a share nine times in ten, but another choice of orbitals often changes a share by 10 to 60% of itself, and typically moves a centre by 0.1 eV, or by 0.3 for an early metal's d and 0.7 for a metal's p."}, "notes": ["Our DFT code projects the states on free atoms' orbitals, made orthogonal by Löwdin's method, and our own script averages over energy, so counts and shares are approximate.", "A shell's centre is the mean energy of the middle 80% of its filled states, over all its element's atoms, and its marks are the means around their 10% and 90% points. Its count includes its share of the bonds, so a formally empty shell has one too.", "Energies are from the Fermi level, and states are counted down to −12 eV, or −17 for B 2p. A shell may have gaps between its marks, so its centre is a mean and needn't be a level. Weight in a distant band can pull a mark far out, and the centre too.", "Densities of states are of both spins, and are converged to about 5%, except beside narrow peaks and in dips. Those at the Fermi level are averaged over about 0.1 eV, so beside a steep edge they take in its tail.", "The rest of the states lies in shells that aren't named, such as most elements' outer s, or in no orbital, as between the atoms. Most metals' empty p shells aren't projected on, so their neighbours' counts and shares take in part of that weight."], "values": {"filled_shells": {"Ni 3d": {"electrons_per_atom": 8.8, "centre_eV": -2.33, "lower_mark_eV": -4.8, "upper_mark_eV": -0.7}, "B 2p": {"electrons_per_atom": 2.7, "centre_eV": -4.67, "lower_mark_eV": -7.2, "upper_mark_eV": -1.8}}, "states_at_the_fermi_level_per_eV_per_atom": 0.56, "mean_states_per_eV_per_atom_in_ranges_from_the_fermi_level": {"−1.5 to 0 eV": 1.4, "−0.3 to 0 eV": 0.63, "0 to 0.3 eV": 0.47, "0 to 1.5 eV": 0.27}, "shares_at_the_fermi_level_percent": {"Ni 3d": 75, "B 2p": 16, "the rest": 9}, "states_at_the_fermi_level_per_eV_per_atom_of_its_element": {"Ni 3d": 0.63, "B 2p": 0.26}}, "structure": {"cell": {"a": 5.203, "b": 3.205, "c": 6.234}, "sites": [["Ni", "4c", 0.0266, 0.25, 0.1685], ["Ni", "4c", 0.1476, 0.25, 0.5654], ["B", "4c", 0.2542, 0.25, 0.8774]], "relaxed_in": "r²SCAN", "starting_structure": "a calculated one from the Alexandria database"}, "ground_state": {"method": "r²SCAN", "program": "our DFT code", "energy_above_hull_meV_per_atom": 27, "magnetic_order": "none"}, "notes_on_the_results": {"notes": ["Within 1.5 eV of the Fermi level the density of states, per eV and atom and averaged over about 0.1 eV, is highest (2.45) at −1.35 eV. It stays above half of that from −1.98 to −1.07 eV, which reaches beyond those 1.5 eV. Within 1.5 eV of the Fermi level it is lowest (0.16) at +0.90 eV.", "The remaining notes are on the crystal's structure and ground state.", "The crystal lies 27 meV per atom above another structure of this formula, a measured one (COD 1511265) in space group I4/mcm."]}, "run_times": {"this_property": ["Our DFT code, r²SCAN single point with density of states (12 atoms, 462 k-points, 2,860-point k-mesh for the density of states): 29 s on 16 vCPUs (Intel Xeon)."]}}